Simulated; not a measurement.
{"formula": "TiV3O9", "space_group": "Cc", "property": "magnetic ordering temperature, exchange couplings and magnons", "method": {"name": "r²SCAN+U (U = 1.4 eV on Ti and 1 eV on V) fit to collinear orders' energies, with a classical Monte Carlo", "program": "The DFT code and UppASD 6.0.2", "known_error": "On oxides and fluorides with a U it was mostly too low, and came within a quarter of the measured ordering temperature for 7 of 9 in our first test but only 1 of 11 in a second, where it gave 0.1 to 2 times the measured one, and it was far too high for a ferromagnetic iodide."}, "notes": ["These values belong to the calculated collinear order, which may well not be the real one, and another order would have others.", "The couplings are from the energies of collinear orders, with the relaxed crystal held. 20 runs were made, in cells of up to 52 atoms. The k-meshes have 24 to 48 points.", "The Curie–Weiss temperature is much rougher than an ordering temperature, and can have the wrong sign where couplings compete.", "A coupling's neighbours are the number of such pairs that an atom of its first site has, on average.", "With the same couplings, quantum spins S would have mean-field and Curie–Weiss temperatures (S + 1)/S times as large as these classical ones.", "With a U the couplings and magnons may still be too strong. Classical spins order too low, which can hide that in the temperature.", "An element's sites are numbered as they come in the structure.", "The remaining notes are on the crystal's structure and ground state.", "r²SCAN+U can choose the wrong magnetic order, or give one to a crystal that really has none.", "A U can give moments to a compound with one d electron that really has none, as it does the metal SrVO₃, and VO₂, whose ions really pair."], "caution": "The crystal's structure or ground state is in some doubt; see the notes after the results.", "values": {"curie_temperature_K": 10, "mean_field_temperature_K": 14, "curie_weiss_temperature_K": 14, "model_keeps_the_order": true, "magnon_bandwidth_meV": 12, "spin_wave_stiffness_meV_Å2": 43, "exchange_stiffness_pJ_per_m": 0.08, "mean_spins_with_what_they_induce_μB": {"V1": 1.0}, "chief_couplings": [{"pair": "V1–V1", "distance_Å": 5.23, "neighbours": 2, "J_meV": 0.94}, {"pair": "V1–V1", "distance_Å": 6.14, "neighbours": 2, "J_meV": 0.25}, {"pair": "V1–V1", "distance_Å": 6.98, "neighbours": 2, "J_meV": -0.11}, {"pair": "V1–V1", "distance_Å": 7.5, "neighbours": 2, "J_meV": 0.21}, {"pair": "V1–V1", "distance_Å": 7.58, "neighbours": 2, "J_meV": 0.1}, {"pair": "V1–V1", "distance_Å": 7.87, "neighbours": 4, "J_meV": 0.16}, {"pair": "V1–V1", "distance_Å": 8.93, "neighbours": 4, "J_meV": 0.05}]}, "structure": {"cell": {"a": 14.106, "b": 6.979, "c": 10.124, "beta": 126.38}, "sites": [["Ti", "4a", 0, 0.2448, 0], ["V", "4a", 0.122, 0.4045, 0.813], ["V", "4a", 0.2529, 0.0284, 0.7527], ["V", "4a", 0.3684, 0.3984, 0.6767], ["O", "4a", 0.016, 0.355, 0.8392], ["O", "4a", 0.0832, 0.4531, 0.1502], ["O", "4a", 0.1428, 0.1008, 0.0914], ["O", "4a", 0.1919, 0.1824, 0.8141], ["O", "4a", 0.2449, 0.4921, 0.5018], ["O", "4a", 0.3278, 0.1636, 0.6968], ["O", "4a", 0.3495, 0.1224, 0.4046], ["O", "4a", 0.4087, 0.4691, 0.3404], ["O", "4a", 0.4776, 0.381, 0.6549]], "relaxed_in": "r²SCAN+U (U = 1.4 eV on Ti and 1 eV on V)", "starting_structure": "a calculated one from the Alexandria database"}, "ground_state": {"method": "r²SCAN+U", "program": "dft", "energy_above_hull_meV_per_atom": 45, "magnetic_order": "ferromagnetic", "kind_of_order_is_decided_in_this_method": false}, "notes_on_the_results": {"notes": ["They are fitted to E = −Σ J e·e over pairs of unit vectors, so a positive J favours parallel spins. There are 9 couplings, out to 8.9 Å, which take in those of longer bonds. The fit misses the energies by 0.01 meV per spin, where those energies span 3.0 meV per spin.", "All of one atom's couplings add up to: V1 +3.60 meV.", "In the model this order is stable against every small turn, so no spiral, canting or other order lies lower.", "The magnons are from linear spin-wave theory without anisotropy. Their stiffness is the geometric mean of three principal values that run from 19 to 73 meV Å².", "The remaining notes are on the crystal's structure and ground state.", "The magnetic order is undecided, since the lowest states are too close to rank with confidence."]}, "run_times": {"this_property": ["r²SCAN+U single point, 20 runs (spin-polarised): from 23 s (26 atoms, 48 k-points) to 98 s (52 atoms, 32 k-points) on 16 vCPUs, summing to 21 min.", "UppASD, classical Heisenberg Monte Carlo temperature scan with the model's ground state and spin waves (2 spins and 18 couplings per cell, supercells of some thousands of spins): 25 s on 16 vCPUs (AMD EPYC).", "Together these used 5.7 vCPU-hours."]}}